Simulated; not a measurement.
{"formula": "Li2PbGeCl6", "space_group": "R3", "property": "refractive index and optical absorption", "method": {"name": "r²SCAN+rVV10 by independent particles, moved to HSE06's gap, without excitons, local fields, phonons or spin–orbit coupling", "program": "dft", "known_error": "In our tests on 54 crystals with direct gaps over 1.2 eV, it missed the refractive index measured below the gap by 3% on average, while Abbe numbers were about a quarter too high, and absorption near the edge was often only half the measured."}, "notes": ["If p, d or f levels of Pb form a band edge, spin–orbit coupling mixes them, which can brighten a weak or forbidden transition, though not one that parity forbids.", "The onsets share the error of HSE06's gap. In our tests on 56 compounds of Tl, Pb or Bi, HSE06 without spin–orbit coupling missed the measured gap by 0.5 eV on average, and was usually too wide.", "If this is a halide perovskite, its gap with the coupling is far too narrow: in our tests by 0.5 eV with germanium, and in static cubic cells by 1.1 to 2.1 with tin and 1.5 with lead.", "Coordinates of k are in the reciprocal axes of the conventional cell.", "The remaining notes are on the crystal's structure and ground state.", "Without spin–orbit coupling, the gap in r²SCAN+rVV10 of a halide of Tl or Pb is typically about 10% too narrow.", "With spin–orbit coupling a gap in r²SCAN+rVV10 is usually too narrow, so it needn't be nearer the real one than the gap without."], "caution": "Some of these results are doubtful; see the notes after them.", "structure": {"cell": {"a": 6.799, "c": 17.704}, "sites": [["Li", "3a", 0, 0, 0], ["Li", "3a", 0, 0, 0.4803], ["Pb", "3a", 0, 0, 0.1933], ["Ge", "3a", 0, 0, 0.6744], ["Cl", "9b", 0.0102, 0.3996, 0.7535], ["Cl", "9b", 0.016, 0.5896, 0.256]], "relaxed_in": "r²SCAN+rVV10", "starting_structure": "a calculated one from the Alexandria database"}, "values": {"refractive_index_at_long_wavelengths": 1.96, "electronic_permittivity": 3.84, "refractive_index_at_589_nm": 2.02, "refractive_index_at_589_nm_by_polarisation": {"across c": 2.02, "along c": 2.01}, "birefringence_at_long_wavelengths": 0.013, "birefringence_at_589_nm": 0.017, "abbe_number": 23, "onset_of_direct_absorption_at_1_per_μm_eV": 4.8, "onset_above_band_gap_eV": 0.12, "onset_of_direct_absorption_at_10_per_μm_eV": 4.83, "direct_absorption_at_589_nm_per_μm": 0, "efficiency_of_an_ideal_solar_cell_0.5_μm_thick_by_direct_absorption_percent": 0.0}, "ground_state": {"method": "r²SCAN+rVV10", "program": "dft", "energy_above_hull_meV_per_atom": 42, "magnetic_order": "none"}, "notes_on_the_results": {"notes": ["Every transition is moved up by 0.65 eV, which makes the least direct gap 4.80 eV, as in HSE06. The band gap in HSE06 is 4.68 eV, and without phonons nothing is absorbed between the two.", "The transition across r²SCAN+rVV10's least direct gap, at a point near k = (0.34, −0.28, 0.47), is weak: its Kane energy 2|p|²/m is 0.87 eV, as a mean over polarisations (1.2 across c and 0.14 along c). The first transition at that point whose mean Kane energy is 1 eV or more lies 0.52 eV higher. But absorption is strong just above that gap, so the transition across the least direct gap doesn't describe the edge.", "The polarisations' onsets lie close together: their spread, from where one reaches 1 per μm to where all do, is 0.01 eV.", "Up to 12 eV, the mean ε₂, smoothed by 0.1 eV, has a peak of 6.1 at 6.6 eV.", "Spin–orbit coupling, which is left out, narrows the least direct gap by 0.59 eV, and may move the onsets by as much."]}, "run_times": {"this_property": ["HSE06 single point with band energies (10 atoms, 3×3×3 k-mesh, bands at 4 k-points): 26 s on 16 vCPUs (Intel Xeon).", "r²SCAN+rVV10 single point with independent-particle optics (10 atoms, 4×4×4 k-mesh, 82 bands, k·p interpolation between the k-points): 36 s on 4 vCPUs (Intel Xeon).", "r²SCAN+rVV10 single point with independent-particle optics (10 atoms, 4×4×4 k-mesh, 1 k-point for the optics, 23 empty bands): 30 s on 4 vCPUs (Intel Xeon).", "Together these used 11 vCPU-minutes."]}}